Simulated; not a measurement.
{"title": "First ligand exchange, on α-cristobalite SiO₂(101) with 4.9 single silanols per nm²: Sn(iPr)(NMe₂)₃ binds at O–H and loses NMe₂ as HNMe₂", "sort": "first ligand exchange", "process": "Steps of this sort occur in a precursor's half-cycle of atomic layer deposition. These molecules and this surface are one of many combinations that were calculated for comparison, and need not be a working process.", "equation": "O–H* + Sn(iPr)(NMe₂)₃ → O–Sn(iPr)(NMe₂)₂* + HNMe₂", "notation": "A star marks what is bound to the surface. iPr is isopropyl and NMe₂ is dimethylamido.", "surface": "α-cristobalite SiO₂(101) with 4.9 single silanols per nm²", "molecules": ["Sn(iPr)(NMe₂)₃, tris(dimethylamido)(isopropyl)tin", "HNMe₂, dimethylamine"], "series": [{"series": "on several surfaces: Sn(iPr)(NMe₂)₃ binds at X–H and loses NMe₂ as HNMe₂", "what_changes": "the surface", "here": "α-cristobalite SiO₂(101) with 4.9 single silanols per nm²"}, {"series": "on α-cristobalite SiO₂(101) with 4.9 single silanols per nm²: a precursor of Sn binds at O–H and loses NMe₂ as HNMe₂", "what_changes": "the rest of the precursor", "here": "Sn(iPr)(NMe₂)₃"}, {"series": "on α-cristobalite SiO₂(101) with 4.9 single silanols per nm²: Sn(iPr)(NMe₂)₃ binds at O–H and loses L as HL", "what_changes": "which ligand L reacts", "here": "NMe₂"}], "method": {"slab": "The slab was cut from the bulk crystal, with two sheets of tetrahedra. Its lowest layers are held at the bulk's places, and their cut bonds are capped with H. Its top was annealed with the learned potential PET-MAD-S 1.6, and r²SCAN+rVV10 then chose among several forms. The cell has r²SCAN+rVV10's own lattice constants. For this record DFT relaxed all but the 40 held atoms of the slab's 112 (Si₃₂H₁₆O₆₄), in a periodic cell of 12.86 by 12.86 Å at 99° (1.63 nm²) that is 27.5 Å high. Any DFT that went into making the slab beforehand, as for its lattice constants, was done in our DFT code, another plane-wave PAW code.", "dft": "Plane-wave PAW DFT in VASP 6.6.1, with a cutoff of 500 eV, the Γ point alone, Gaussian smearing of 0.01 eV and a dipole correction. Each gas is one molecule in a box, at the same cutoff. The PAW datasets are VASP's C_GW_new, H_GW, N_GW_new, O_GW_new, Si and Sn_d, whose projectors are applied in real space on slabs. Structures were converged on r²SCAN+rVV10's own forces, to 0.03 eV/Å unless a doubt says otherwise, by our optimiser, in which a learned potential only chooses the next point. Each energy is then a single point from a fresh start, with its total moment held at a whole number. Where a closed shell on a slab had orbitals that polarise easily, or a narrow gap, a start with opposed moments was tried too, and a triplet if that won, if the gap was narrow or, in r²SCAN+rVV10, if one atom had filled and empty levels close together. A molecule with a small gap was tried at other total moments. Other methods began from r²SCAN+rVV10's moments, and on a slab kept an open shell's total. The lowest state is given, and that search can miss a lower one. The values in HSE06-D3(BJ), rev-vdW-DF2 and RPBE are such single points on r²SCAN+rVV10's structures, and not those methods' own minima or saddles. RPBE has no dispersion term, so can put a state that dispersion binds, as it does a large adsorbed molecule, far too high. Short launches in RPBE start each run, seed its spins, and print the charges of r²SCAN+rVV10's orbitals, which they then hold still. Their energies and forces, of which VASP can warn, aren't used.", "search": "Paths were searched with the potential PET-MAD (PET-MAD-S 1.6, learned from r²SCAN without spin), with D3(BJ) added. From 16 choices of reacting atoms it relaxed 224 poses with the bonds half made, tried to climb from 32 of them to saddles, and drove the bonds from 20 other starts, and found 40 paths, repeats included. The choices were of these sorts: at an OH bonded to one Si, with that group's own hydrogen; at an OH bonded to one Si, with the proton of a neighbour, an OH bonded to one Si; at an OH bonded to one Si, with that group's own hydrogen, from a start that also touches an OH bonded to one Si. A second learned potential made 190 further searches for saddles and relaxed 200 poses of the adsorbed gas. 3 of the lowest paths were then tried in DFT. The record gives one that runs downhill from the gas if there is one, and otherwise the lowest, preferring those without side reactions. A lower path, or another reaction altogether, may exist. Any barrier between the gas and the path's start wasn't searched for in DFT.", "clusters": "A value “on a cluster” is the slab's in HSE06-D3(BJ), plus the named method's less HSE06-D3(BJ)'s on C9H33N3O2Si2Sn, which is cut from each structure around the reacting atoms, with H on its 6 cut bonds. A gas is its own cluster. Those runs are PySCF's, all-electron and scalar-relativistic (X2C), with density fitting and no counterpoise correction. The functionals are in x2c-TZVPPall with added diffuse functions, and the VV10 and rVV10 terms are evaluated on densities that were converged without them. Whatever the cluster leaves out, such as most of a molecule's binding by dispersion, stays the hybrid's. As a test of the cut, the change from r²SCAN+rVV10 to HSE06-D3(BJ) in the reaction energy differs by 0.12 eV between cluster and slab, or 8% of that value. In six other cases, ωB97M-V's values on a cluster lay a mean 0.07 eV (6%) from its values on the whole slab in our DFT code, mostly binding more, and 0.19 eV (25%) for one adsorption.", "zero_point_terms": "They are harmonic, from the vibrations of 17 atoms at and around the reacting bonds, with all the others held. Each is for r²SCAN+rVV10's own states, and needn't suit a method whose value is between others. None is given for a value whose free molecule isn't wholly among those atoms. DFT's are from central differences of 0.03 Å, which soften the turning of an X–H, so that a free H₂'s or HF's reads up to about 200i cm⁻¹. "}, "known_errors": ["This sort of step missed our check against measurements. Against 4 measured apparent activation energies, of silanes with silica's OH and of water with Al–CH₃, with zero-point terms added, r²SCAN+rVV10 was off by 0.27 eV on average (31% of their mean size), and too low in 2. On the same structures the error was 0.26 eV (30%) in HSE06-D3(BJ), 0.28 eV (33%) in rev-vdW-DF2, 0.48 eV (56%) in RPBE. Of 5 differences over 0.3 eV between those cases, r²SCAN+rVV10 had the right sign in 3, and was off by 0.45 eV (55%) on average. One reference was measured in supercritical CO₂, and one is our slope through two measured rates. No barrier of a metal precursor, or on a nitride, was checked. As a rough test of energies, one molecule's ligand exchanges in r²SCAN+rVV10 released this share of a whole cycle's measured heat, which includes the film's condensation: 72% for Al₂O₃. These checks, and any counts of repeated searches, are from calculations in our DFT code, another code. On our DFT code's structures for 81 cases, VASP's barriers and energies differed from that code's by a mean 0.016 eV in r²SCAN+rVV10 (1.4% of their mean size), by 0.009 eV or less in HSE06-D3(BJ) and RPBE (under 1%), and by 0.031 eV in rev-vdW-DF2 (3%). In the 38 quickest of 64 cases that were repeated whole, r²SCAN+rVV10's values differed by a median 0.013 eV (1%). But three of those searches ended with another path or site, and had values up to fourfold, or 1.5 eV, apart.", "In 97 random steps of this kind, searched with one potential, a second search with twice the tries found a path more than 0.1 eV lower, or one with no barrier, in 16, where barriers averaged 0.9 eV. Three slower ones hadn't ended, and neither search can find a mechanism that wasn't among its routes.", "In our DFT code, a finer k-mesh moved barriers and reaction energies by under 0.01 eV on average (under 1%), and by 0.17 eV at most.", "Energies are electronic ones, extrapolated to no smearing, with no zero-point, thermal or entropy terms and no spin–orbit coupling. They hold for this slab and coverage, and the slab's size wasn't varied for this case."], "reacting_bonds": {"site_and_mechanism": "at an OH bonded to one Si, with that group's own hydrogen", "bonds_to_form": ["H109–N134", "Sn113–O105"], "bonds_to_break": ["O105–H109"], "bonds_free_to_break_or_stay": ["Sn113–N134"]}, "outcome": "No barrier was found along this path. DFT followed it downhill to the reacted state. It starts 0.56 eV below the reactants apart, with the gas's nearest atom 2.2 Å from one of the surface's. The gas can also stay whole, as the adsorbed complex, and the barrier from that is unknown. The path's largest rise is from the path's end to the products apart.", "values": [{"quantity": "barrier from the path's start to its end", "definition": "No saddle was found, in r²SCAN+rVV10. The other methods didn't test that.", "eV": {"r²SCAN+rVV10": 0.0}}, {"quantity": "largest rise, with further reactions", "definition": "Each method's own largest rise from one state to a later one, between the reactants and the products, among the states that it calculated, but for the adsorbed complex. In r²SCAN+rVV10 it's from the path's end to the products apart. It isn't that of the equation as written, since other bonds have changed too (in the surface after the step, H102–N125 formed; in the path's end, H102–N125 formed).", "eV": {"r²SCAN+rVV10": 0.65, "HSE06-D3(BJ)": 0.49, "rev-vdW-DF2": 0.57, "RPBE": 0.0, "ωB97M-V on a cluster": 0.58}, "agreement": "The slab's 3 methods with dispersion span 0.16 eV, or 25% of r²SCAN+rVV10's value.", "zero_point_term_to_add_eV": {"r²SCAN+rVV10": -0.09}}, {"quantity": "adsorption energy", "definition": "The energy of the adsorbed complex less that of the reactants apart. It's negative where the gas binds, before it reacts. Only places near the reacting sites were searched.", "eV": {"r²SCAN+rVV10": -1.4, "HSE06-D3(BJ)": -1.39, "rev-vdW-DF2": -1.33, "RPBE": 0.14, "ωB97M-V on a cluster": -1.36}, "agreement": "The slab's 3 methods with dispersion agree on the sign, and span 0.07 eV, or 5% of r²SCAN+rVV10's value. RPBE, without dispersion, has the opposite sign to r²SCAN+rVV10."}, {"quantity": "reaction energy, with further reactions", "definition": "The energy of the products apart less that of the reactants apart. It's negative where the step releases energy. The surface after was relaxed from this path's end, and may not be in its lowest form. It isn't that of the equation as written, since other bonds have changed too (in the surface after the step, H102–N125 formed).", "eV": {"r²SCAN+rVV10": -1.52, "HSE06-D3(BJ)": -1.55, "rev-vdW-DF2": -1.48, "RPBE": -0.65, "ωB97M-V on a cluster": -1.47}, "agreement": "The slab's 3 methods with dispersion agree on the sign, and span 0.07 eV, or 5% of r²SCAN+rVV10's value. RPBE, without dispersion, has the same sign as r²SCAN+rVV10."}, {"quantity": "reaction energy to the lowest product found", "definition": "The same equation's energy, to the lowest product of a separate search over sites and conformers, which a learned potential proposed and DFT relaxed. No path to that product was calculated. This case's series take this value. Its route or site, before it relaxed: at an OH bonded to one Si, with that group's own hydrogen. In it O98 is bonded to Si74 and Sn113; Sn113 is bonded to O98, N143, N134 and C115.", "eV": {"r²SCAN+rVV10": -1.65, "HSE06-D3(BJ)": -1.68, "rev-vdW-DF2": -1.55, "RPBE": -0.49}, "agreement": "The slab's 3 methods with dispersion agree on the sign, and span 0.13 eV, or 8% of r²SCAN+rVV10's value. RPBE, without dispersion, has the same sign as r²SCAN+rVV10."}, {"quantity": "reaction energy before anything leaves, with further reactions", "definition": "The energy of the path's end less that of the reactants apart. It isn't that of the equation as written, since other bonds have changed too (in the path's end, H102–N125 formed).", "eV": {"r²SCAN+rVV10": -2.17, "HSE06-D3(BJ)": -2.04, "rev-vdW-DF2": -2.05, "RPBE": -0.21, "ωB97M-V on a cluster": -2.05}, "agreement": "The slab's 3 methods with dispersion agree on the sign, and span 0.13 eV, or 6% of r²SCAN+rVV10's value. RPBE, without dispersion, has the same sign as r²SCAN+rVV10."}, {"quantity": "desorption energy of what leaves, with further reactions", "definition": "The energy of the products apart less that of the path's end. It includes the surface's relaxation afterwards, and no barrier to it was searched for. It isn't that of the equation as written, since other bonds have changed too (in the surface after the step, H102–N125 formed; in the path's end, H102–N125 formed).", "eV": {"r²SCAN+rVV10": 0.65, "HSE06-D3(BJ)": 0.49, "rev-vdW-DF2": 0.57, "RPBE": -0.43, "ωB97M-V on a cluster": 0.58}, "agreement": "The slab's 3 methods with dispersion agree on the sign, and span 0.16 eV, or 25% of r²SCAN+rVV10's value. RPBE, without dispersion, has the opposite sign to r²SCAN+rVV10.", "zero_point_term_to_add_eV": {"r²SCAN+rVV10": -0.09}}], "notes": ["HSE06-D3(BJ)'s exact exchange is on VASP's coarser grid (PRECFOCK = Fast). "], "states": {"about": "All of these are r²SCAN+rVV10's, unless a key names another method. An atom's number is its place in the cell, and a bonded neighbour is any atom within about 1.3 times the sum of the covalent radii, which at a saddle can be a mere contact. Energies count from the surface before the step, with any arriving gas far away. Stiff vibrations are the harmonic ones above 1300 cm⁻¹, of the atoms around the reacting bonds alone. A slab's gap and edges are those of the whole thin slab at its k-points, surface states and underside included, so they aren't the material's own. Where a molecule has no bound empty level, its LUMO is a state of its box. The dipole is the whole cell's, and is positive where its positive end is on top. Bader's charges are from VASP's smooth valence density, in basins that critic2 found, and in tests lay up to 0.23 e from those of our DFT code (about 6% of Si's, and 10% of H's). Bader's charges are left out where their basins were doubtful, and on a slab with covalent bonds between like atoms, where their signs can mislead. Hirshfeld's are on another scale, and are usually several times smaller. ", "in_order": [{"state": "the surface before the step", "is": "a minimum", "lengths_Å": {"O105–H109": 0.96}, "stiff_vibrations_per_cm": [3773], "bonded_neighbours_Å": {"O105": "H109 0.96, Si81 1.63", "H109": "O105 0.96"}, "bader_charges_e": {"O105": -1.49, "H109": 0.69}, "hirshfeld_charges_e": {"O105": -0.28, "H109": 0.17}, "gap_eV": {"r²SCAN+rVV10": 6.71, "HSE06-D3(BJ)": 7.75}, "band_edges_from_the_vacuum_eV": {"r²SCAN+rVV10": {"highest_filled": -8.31, "lowest_empty": -1.6}, "HSE06-D3(BJ)": {"highest_filled": -9.2, "lowest_empty": -1.44}}, "dipole_e_Å": -0.1}, {"state": "the arriving gas", "is": "a molecule of SnC₉H₂₅N₃", "lengths_Å": {"Sn113–N134": 2.04}, "bonded_neighbours_Å": {"Sn113": "N125 2.03, N134 2.04, N143 2.05, C115 2.17", "N134": "C135 1.45, C133 1.45, Sn113 2.04"}, "hirshfeld_charges_e": {"Sn113": 0.61, "N134": -0.21}, "homo_lumo_gap_eV": {"r²SCAN+rVV10": 3.98, "HSE06-D3(BJ)": 4.62}}, {"state": "the adsorbed complex", "is": "a minimum off the path, the lowest that was found with the gas whole, which may lie at another site", "energy_eV": -1.4, "lengths_Å": {"Sn113–N134": 2.11, "N134–H102": 1.54, "N143–H110": 1.55}, "bonded_neighbours_Å": {"H102": "O98 1.04", "H110": "O106 1.05", "Sn113": "N125 2.03, N143 2.10, N134 2.11, C115 2.17", "N134": "C133 1.46, C135 1.47, Sn113 2.11", "N143": "C144 1.46, C142 1.47, Sn113 2.10"}, "bader_charges_e": {"H102": 0.65, "H110": 0.65, "Sn113": 1.89, "N134": -1.23, "N143": -1.25, "sum over the atoms from the gas": 0.22}, "hirshfeld_charges_e": {"H102": 0.08, "H110": 0.09, "Sn113": 0.64, "N134": -0.15, "N143": -0.15}, "gap_eV": {"r²SCAN+rVV10": 3.87, "HSE06-D3(BJ)": 4.69}, "dipole_e_Å": 0.67}, {"state": "the path's start", "is": "no minimum, but the point from which DFT's free relaxation began, as the potential's search placed it", "energy_eV": -0.56, "lengths_Å": {"H109–N134": 2.21, "Sn113–O105": 3.55, "O105–H109": 0.97, "Sn113–N134": 2.09}}, {"state": "the path's end", "is": "a minimum", "energy_eV": -2.17, "lengths_Å": {"H109–N134": 1.02, "Sn113–O105": 2.06, "O105–H109": 2.12, "Sn113–N134": 2.33}, "bonded_neighbours_Å": {"O105": "Si81 1.59, Sn113 2.06", "H109": "N134 1.02", "Sn113": "O105 2.06, N143 2.08, N125 2.19, N134 2.33, C115 2.18", "N134": "H109 1.02, C133 1.47, C135 1.48, Sn113 2.33"}, "bader_charges_e": {"O105": -1.5, "H109": 0.51, "Sn113": 2.01, "N134": -1.23}, "hirshfeld_charges_e": {"O105": -0.36, "H109": 0.11, "Sn113": 0.66, "N134": -0.08}, "gap_eV": {"r²SCAN+rVV10": 3.64, "HSE06-D3(BJ)": 4.67}, "dipole_e_Å": 1.04, "other_bonds_since_the_reactants": "H102–N125 formed, and O98–H102 parted"}, {"state": "the surface after the step", "is": "a minimum", "lengths_Å": {"Sn113–O105": 1.97}, "stiff_vibrations_per_cm": [3073], "bonded_neighbours_Å": {"O105": "Si81 1.61, Sn113 1.97", "Sn113": "O105 1.97, N143 2.00, N125 2.16, C115 2.17"}, "bader_charges_e": {"O105": -1.46, "Sn113": 1.94}, "hirshfeld_charges_e": {"O105": -0.34, "Sn113": 0.68}, "gap_eV": {"r²SCAN+rVV10": 3.62, "HSE06-D3(BJ)": 4.65}, "band_edges_from_the_vacuum_eV": {"r²SCAN+rVV10": {"highest_filled": -5.02, "lowest_empty": -1.4}, "HSE06-D3(BJ)": {"highest_filled": -5.7, "lowest_empty": -1.05}}, "dipole_e_Å": 1.03, "other_bonds_since_the_reactants": "H102–N125 formed, and O98–H102 parted"}, {"state": "the leaving gas", "is": "a molecule of C₂H₇N", "lengths_Å": {"H109–N134": 1.01}, "bonded_neighbours_Å": {"H109": "N134 1.01", "N134": "H109 1.01, C133 1.45, C135 1.45"}, "bader_charges_e": {"H109": 0.4, "N134": -1.14}, "hirshfeld_charges_e": {"H109": 0.1, "N134": -0.17}, "homo_lumo_gap_eV": {"r²SCAN+rVV10": 5.13, "HSE06-D3(BJ)": 5.61}}]}, "structures": {"about": "Positions in Å of the reacting groups and the atoms that hold them, with the vacuum along +z. The slab is periodic in its plane, so two bonded atoms may be printed a cell apart. The minima and saddles are r²SCAN+rVV10's.", "the path's start": "Si81 5.06 12.29 12.86; H102 2.07 11.12 14.47; O105 4.73 11.73 14.34; H109 5.32 11.27 14.96; Sn113 4.21 11.94 17.85; C114 2.84 14.62 18.30; C115 3.85 14.02 17.32; C116 5.11 14.88 17.22; H117 3.23 14.64 19.32; H118 2.62 15.65 18.01; H119 1.90 14.07 18.32; H120 3.39 13.95 16.33; H121 5.66 14.91 18.17; H122 4.84 15.91 16.98; H123 5.80 14.53 16.45; C124 1.42 10.85 17.95; N125 2.67 10.75 17.21; C126 2.93 9.39 16.78; H127 0.58 10.58 17.30; H128 1.38 10.17 18.83; H129 1.25 11.86 18.32; H130 2.11 9.03 16.15; H131 3.85 9.33 16.20; H132 3.02 8.68 17.63; C133 6.24 9.87 17.95; N134 5.91 11.00 17.07; C135 7.09 11.86 16.96; H136 6.58 10.19 18.95; H137 7.05 9.28 17.51; H138 5.38 9.21 18.09; H139 6.91 12.68 16.26; H140 7.93 11.27 16.56; H141 7.42 12.29 17.92; C142 3.96 10.54 20.55; N143 4.22 11.80 19.90; C144 5.05 12.67 20.70; H145 3.39 10.69 21.48; H146 4.89 10.00 20.84; H147 3.38 9.87 19.91; H148 5.25 13.61 20.19; H149 4.55 12.91 21.65; H150 6.02 12.22 20.96", "the path's end": "Si81 4.95 12.30 12.71; H102 2.20 11.36 14.87; O105 4.76 11.51 14.07; H109 6.24 10.29 14.97; Sn113 4.54 12.03 16.05; C114 3.43 14.84 16.69; C115 4.44 14.19 15.76; C116 5.79 14.90 15.78; H117 3.70 14.73 17.74; H118 3.38 15.91 16.47; H119 2.42 14.44 16.55; H120 4.04 14.22 14.73; H121 6.23 14.93 16.78; H122 5.65 15.94 15.47; H123 6.51 14.46 15.10; C124 1.57 11.31 16.80; N125 2.62 11.00 15.81; C126 2.75 9.54 15.59; H127 0.62 10.90 16.44; H128 1.81 10.89 17.78; H129 1.47 12.39 16.89; H130 1.80 9.15 15.22; H131 3.52 9.35 14.85; H132 3.00 9.03 16.52; C133 6.75 9.75 16.89; N134 6.48 10.75 15.85; C135 7.66 11.62 15.60; H136 6.91 10.25 17.84; H137 7.64 9.17 16.62; H138 5.90 9.08 16.97; H139 7.45 12.25 14.74; H140 8.54 11.01 15.39; H141 7.85 12.23 16.48; C142 4.22 10.58 18.87; N143 4.55 11.77 18.11; C144 5.40 12.65 18.88; H145 3.57 10.83 19.73; H146 5.11 10.08 19.28; H147 3.68 9.85 18.26; H148 5.66 13.54 18.30; H149 4.89 12.99 19.79; H150 6.34 12.18 19.20"}, "notes_on_the_results": {"doubts": ["By the path's end, H102–N125 formed, and O98–H102 parted too. The equation doesn't show that, and the energies include it."]}, "run_times": ["search for the step's paths with the learned potential PET-MAD and D3(BJ) (150 atoms): 6,361 s on 16 vCPUs (AMD EPYC).", "first guesses at the step's saddles with the learned potential PET-MAD and D3(BJ) (150 atoms): 744 s on 16 vCPUs (AMD EPYC).", "searches for saddles and their ends with a learned potential, and not DFT, 3 runs (150 atoms): 23 to 403 s each on one shared H100.", "relaxations with a learned potential, and not DFT, 2 runs (140 to 150 atoms): 40 to 58 s each on one shared H100.", "checks of the proposed structures with the learned potential PET-MAD and D3(BJ), 2 runs (150 atoms): 95 to 322 s each on 8 vCPUs (AMD EPYC, Intel Xeon).", "search for the lowest product with the learned potential PET-MAD and D3(BJ) (150 atoms): 645 s on 16 vCPUs (Intel Xeon).", "single points of a molecule or a capped cluster in HSE06-D3(BJ), ωB97M-V, r²SCAN+rVV10, in a triple-zeta basis, in PySCF, 2 runs (10 to 12 atoms): 25 to 38 s each on 8 vCPUs (AMD EPYC, Intel Xeon).", "single points of a molecule or a capped cluster in HSE06-D3(BJ), ωB97M-V, r²SCAN+rVV10, in a triple-zeta basis, in PySCF, 4 runs (38 to 50 atoms): 359 to 1,036 s each on 16 vCPUs (AMD EPYC, Intel Xeon)."]}